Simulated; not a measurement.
{"formula": "Cs2RbBiF6", "space_group": "Fm-3m", "property": "refractive index and optical absorption", "method": {"name": "r²SCAN by independent particles, moved to HSE06's gap, without excitons, local fields, phonons or spin–orbit coupling", "program": "dft", "known_error": "In our tests on 54 crystals with direct gaps over 1.2 eV, it missed the refractive index measured below the gap by 3% on average, while Abbe numbers were about a quarter too high, and absorption near the edge was often only half the measured."}, "notes": ["The onsets share the error of HSE06's gap. In our tests on 56 compounds of Tl, Pb or Bi, HSE06 without spin–orbit coupling missed the measured gap by 0.5 eV on average, and was usually too wide.", "The remaining notes are on the crystal's structure and ground state.", "A real form can lie above another if it is made at high pressure or temperature. DFT can also misrank two forms, as r²SCAN puts rutile above anatase, and hcp Co above bcc.", "Without spin–orbit coupling, the gap in r²SCAN of a compound of Pb, Bi or Po can be far wider than the real one, as it is in PbTe and Bi₂Te₃.", "With spin–orbit coupling a gap in r²SCAN is usually too narrow, so it needn't be nearer the real one than the gap without."], "caution": "Some of these results are doubtful; see the notes after them.", "structure": {"cell": {"a": 9.813}, "sites": [["Cs", "8c", 0.25, 0.25, 0.25], ["Rb", "4a", 0, 0, 0], ["Bi", "4b", 0.5, 0.5, 0.5], ["F", "24e", 0.2703, 0, 0]], "relaxed_in": "r²SCAN", "starting_structure": "a measured one from the Crystallography Open Database"}, "values": {"refractive_index_at_long_wavelengths": 1.54, "electronic_permittivity": 2.37, "refractive_index_at_589_nm": 1.56, "abbe_number": 48, "onset_of_direct_absorption_at_1_per_μm_eV": 6.29, "onset_above_band_gap_eV": 0.19, "onset_of_direct_absorption_at_10_per_μm_eV": 6.3, "direct_absorption_at_589_nm_per_μm": 0, "efficiency_of_an_ideal_solar_cell_0.5_μm_thick_by_direct_absorption_percent": 0.0}, "ground_state": {"method": "r²SCAN", "program": "dft", "energy_above_hull_meV_per_atom": 19, "magnetic_order": "none"}, "notes_on_the_results": {"notes": ["Every transition is moved up by 0.85 eV, which makes the least direct gap 6.29 eV, as in HSE06. The band gap in HSE06 is 6.10 eV, and without phonons nothing is absorbed between the two.", "The transition across r²SCAN's least direct gap, at L, is allowed: its Kane energy 2|p|²/m is 1.71 eV, as a mean over polarisations.", "Up to 13 eV, the mean ε₂, smoothed, has 5 peaks, of which the lowest in energy and the most prominent are 1.8 at 6.4 eV, 3.0 at 6.8 eV, 3.6 at 9.2 eV and 1.4 at 11.5 eV.", "Spin–orbit coupling, which is left out, narrows the least direct gap by 0.93 eV, and may move the onsets by as much.", "The remaining notes are on the crystal's structure and ground state.", "The crystal lies 19 meV per atom above another structure of this formula, one from Alexandria in space group P2_1/c."]}, "run_times": {"this_property": ["HSE06 single point with band energies (10 atoms, 3×3×3 k-mesh, bands at 4 k-points): 14 s on 16 vCPUs (AMD EPYC).", "r²SCAN single point with independent-particle optics, 2 runs (10 atoms, 4×4×4 k-mesh): 9 s (1 k-point for the optics, 26 empty bands) and 1.7 min (44 empty bands) on 4 vCPUs (AMD EPYC).", "Together these used 11 vCPU-minutes."]}}